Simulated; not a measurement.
{"formula": "Sc4AuZn3", "space_group": "P4/mmm", "property": "Mössbauer parameters", "of": {"nucleus": "197Au"}, "method": {"name": "r²SCAN", "program": "dft", "known_error": "Those of linear gold(I) were 11 to 38% too small, and those of square-planar gold(III) up to 1.9 mm/s off, most of all where the measured one is near zero."}, "notes": ["Spin–orbit coupling is left out, which can move the gradients at and beside Au. In our tests it moved some heavy elements' by next to nothing, and Bi's in Bi₂Se₃ by over half.", "The line was fitted to shifts from −1.47 to +2.45 mm/s, so one outside that range may be further off."], "values": {"sites": {"Au": {"isomer_shift_mm_per_s": null, "quadrupole_splitting_mm_per_s": -1.09, "Vzz_1e21_V_per_m2": -10.3, "asymmetry": 0, "Vzz_axis": "along c"}}}, "structure": {"cell": {"a": 3.355, "c": 13.274}, "sites": [["Sc", "2g", 0, 0, 0.1274], ["Sc", "2g", 0, 0, 0.3759], ["Au", "1c", 0.5, 0.5, 0], ["Zn", "1d", 0.5, 0.5, 0.5], ["Zn", "2h", 0.5, 0.5, 0.2544]], "relaxed_in": "r²SCAN", "starting_structure": "a calculated one from the Alexandria database"}, "ground_state": {"method": "r²SCAN", "program": "dft", "energy_above_hull_meV_per_atom": 4, "magnetic_order": "none"}, "notes_on_the_results": {"notes": ["The parameters are for atoms at rest. Velocities are for the γ ray of 77.3 keV. The splitting has the sign of eQVzz, for the ground level's tabulated quadrupole moment Q of +547 mb (Stone, IAEA, INDC(NDS)-0833, 2021).", "At Au the isomer shift comes out as +5.83 mm/s.", "By Löwdin's projections in the DFT code, Au's d orbitals hold 9.59 electrons, and dxy + dx²−y² − (dxz + dyz)/2 − dz² is +0.01, with z along the axis of Vzz. These counts move charge from anions to cations, so they compare only between sites with like neighbours, and to about 0.03 electron. A positive imbalance makes Vzz more positive, but uneven p orbitals, which aren't counted, often outweigh it.", "The isomer shift is against a source in Pt, from the density at the nucleus by a straight line that is fitted to the measured shifts of 12 sites. It misses those by nearly a fifth of their range, so the shift isn't given as a value."]}, "run_times": {"this_property": ["r²SCAN single point with electric field gradients (8 atoms, 2,592 k-points): 57 s on 4 vCPUs (Intel Xeon).", "r²SCAN single point with electric field gradients on a coarser k-mesh as a check (8 atoms, 1,350 k-points): 46 s on 4 vCPUs (Intel Xeon).", "r²SCAN single point (8 atoms, 576 k-points): 23 s on 4 vCPUs (AMD EPYC).", "Together these used 8.4 vCPU-minutes."]}}